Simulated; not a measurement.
{"formula": "KMnBr3", "space_group": "Pnma", "property": "lattice thermal conductivity", "of": {"temperature_K": 600}, "method": {"name": "the phonons' Boltzmann equation with three-phonon, four-phonon and isotope scattering but none by spins, and wave-like tunnelling between branches, on forces from r²SCAN+U+rVV10", "program": "The DFT code, phono3py 4.13 and FourPhonon 1.3, with our own scripts for the force constants", "known_error": "In our tests near 300 K, some in PBEsol, crystals that were too anharmonic for this method or had imaginary modes came out at 0.3 to 4 times the measured value."}, "notes": ["The crystal is taken as perfectly ordered, and any mixing of its elements on one kind of site, as in a solid solution, would usually lower the conductivity, and greatly if their masses differ widely.", "The forces are those of the antiferromagnetic state that was calculated, at 0 K. Heat that the spins carry is left out, and so is their scattering of phonons. That scattering would lower the lattice's part, above all where the spins are disordered. In our test at 300 K, MnF₂, MnO and MnTe, and NiO and Fe₂O₃ with a U, came out at 0.7 to 1.4 times their measured conductivities, but Cr₂O₃ at 3.4 times.", "An element's sites are numbered in the order in which the structure lists them.", "Wavevectors q are in the reciprocal axes of the conventional cell.", "The remaining notes are on the crystal's structure and ground state.", "In our tests on five chlorides and bromides, the gap in r²SCAN with a U was up to 1.5 eV too narrow.", "r²SCAN+U+rVV10 can choose the wrong magnetic order, or give one to a crystal that really has none."], "caution": "Some of these results are doubtful; see the notes after them.", "values": {"conductivity_W_per_m_K": null}, "structure": {"cell": {"a": 9.228, "b": 4.044, "c": 15.025}, "sites": [["K", "4c", 0.0662, 0.25, 0.1754], ["Mn", "4c", 0.3347, 0.25, 0.9445], ["Br", "4c", 0.2145, 0.25, 0.7892], ["Br", "4c", 0.3315, 0.25, 0.5078], ["Br", "4c", 0.4774, 0.25, 0.1033]], "relaxed_in": "r²SCAN+U+rVV10 (U = 1.7 eV on Mn)", "starting_structure": "a calculated one from the Materials Project"}, "ground_state": {"method": "r²SCAN+U+rVV10", "program": "dft", "energy_above_hull_meV_per_atom": 0, "magnetic_order": "antiferromagnetic"}, "notes_on_the_results": {"notes": ["The conductivity isn't settled, since in displacements as large as thermal motion's at 600 K the cubic forces are 36.2% of the harmonic ones, and we trust force constants of the lattice at rest only up to 30%. The fitted force constants give no imaginary phonon.", "Its phonons' widths are on average 11.5% of their frequencies, where we trust this perturbation theory only up to 8%. Without four-phonon scattering, whose calculated rates are unsure once they are so high, the mean width would be 7.4%. The solution itself came to 0.53 W/(m K), as a mean over directions. That and the figures below may be far off, and count as no values. In our tests, crystals that were too anharmonic mostly came out at 0.4 to 0.9 times their measured conductivities, but CuI at 4 times. The force constants were fitted to the forces in 70 randomly displaced supercells, with Born charges found by perturbation theory with PBEsol+U, on the crystal as relaxed in that, with a U of 3.9 eV on Mn.", "By direction, the solution came to 0.43 W/(m K) along a, 0.80 along b and 0.37 along c.", "The heat capacity is 1.47 MJ/(m³ K). In displacements as large as classical thermal motion's, the cubic forces are 36% of the harmonic ones. The strongest bonds set that figure, which says little of a loosely held atom. Over all the modes, most of which carry little heat, the phonons' widths are on average 11.5% of their frequencies, and would be 7.4% without four-phonon scattering. Four-phonon collisions make 18% of the scattering of those that carry the heat.", "Half of the heat is carried by phonons below 34 cm⁻¹, and nine tenths below 93, in a spectrum that reaches 228. Half is carried by free paths of over 3.7 nm, in modes that hold 1.3% of the heat capacity. Half is carried by phonons that are faster than 1.6 km/s, and half by those that live longer than 2.2 ps. These medians follow whichever modes still carry the heat, so more scattering can raise them. Those figures are of the mean over directions. In the worst one, half of the heat is carried by modes that hold 0.22% of the heat capacity, and the carriers' velocities have a median component that way of 1.4 km/s, and their lifetimes a median of 3.8 ps. In the best, those are 1.9%, 1.3 km/s and 1.5 ps.", "By frequency, in steps of 20 cm⁻¹ from zero, the shares of the heat are 28, 30, 19, 10, 5, 3 and 2%, with 4% above 140. By branch, counted from the lowest at each wavevector, the first 6 carry 23, 17, 15, 6, 8 and 3%, and the other 54 together 27%.", "These are the 8 modes with the largest shares of the heat on this mesh of 315 wavevectors, each with its number of equivalent wavevectors, its frequency, speed and lifetime, and their joint share: branch 1 at q = (1/7, 1/15, 0), ×4, 12 cm⁻¹, 1.6 km/s, 27 ps, 3.2%; branch 3 at q = (1/7, 0, 0), ×2, 14 cm⁻¹, 2.8 km/s, 18 ps, 3.2%; branch 3 at q = (0, 1/15, 0), ×2, 19 cm⁻¹, 3.4 km/s, 11 ps, 3.1%; branch 1 at q = (1/7, 1/15, 1/3), ×8, 17 cm⁻¹, 1.7 km/s, 7.1 ps, 2.0%; branch 5 at q = (1/7, 1/15, 1/3), ×8, 34 cm⁻¹, 2.9 km/s, 2.5 ps, 1.9%; branch 5 at q = (0, 1/15, 1/3), ×4, 30 cm⁻¹, 3.0 km/s, 3.6 ps, 1.8%; branch 4 at q = (1/7, 0, 1/3), ×4, 28 cm⁻¹, 2.8 km/s, 3.8 ps, 1.7%; branch 2 at q = (1/7, 1/15, 1/3), ×8, 20 cm⁻¹, 1.8 km/s, 5.4 ps, 1.7%. The modes nearest Γ also stand for the longer waves that the mesh misses, so their shares, and those of the lowest frequencies, depend on the mesh. The four-phonon rates are sampled at random, so the lifetime and share of a mode that is scattered mostly that way can be far off.", "It would be 14% higher without four-phonon scattering, the same with one isotope of each element, and the same by relaxation times, which treat every collision as resisting the flow. Tunnelling between modes gives 44% of it, or 0.23 W/(m K), which is left out of the shares of the heat above. Our own correction for the longest sound waves, which phono3py's mesh samples poorly, gives 7% of the conductivity. In grains of 100 nm, whose walls scatter every phonon, it is 0.51 W/(m K), or 96% as much. That includes 0.23 W/(m K) of tunnelling, which was calculated again with the walls' scattering added to the modes' widths. Of the heat in those grains, tunnelling aside, half is carried below 36 cm⁻¹ and nine tenths below 98, and the lowest three branches carry 52%. With tunnelling, the conductivity within such a grain is 0.41 W/(m K) along a, 0.76 along b and 0.35 along c. Tunnelling isn't calculated again for the mean values without four-phonon scattering and with one isotope of each element, but is held at 0.23 W/(m K).", "By the fitted force constants, the lowest optical mode at Γ is 32 cm⁻¹, moving the atoms mostly along a, with 77% of its kinetic energy on Br (38% on Br2 and 31% on Br3) and 21% on Mn; and the lowest mode of the waves that double the cell, at q = (0, 0, 1/2), is 19 cm⁻¹, moving the atoms mostly along a, with 72% of its kinetic energy on Br (25% on Br2 and 24% on Br1), 16% on Mn and 12% on K. Under 40 cm⁻¹ the fit can be off by tens of cm⁻¹, and can hide a weak instability. A mode can be low because its atoms are heavy, so these shares needn't show which atom is held most loosely.", "At 600 K its phonons are strongly damped. Heat then also shifts their frequencies, which is left out, and can change the value by a third or more.", "A separate calculation of its harmonic spectrum, by frozen waves, found no imaginary mode at its own wavevectors.", "The remaining notes are on the crystal's structure and ground state.", "Learned potentials relaxed some other structures of this formula and put them higher, and DFT didn't calculate them, so one may still be lower."]}, "run_times": {"this_property": ["Drawing of randomly displaced supercells: 1 s on 4 vCPUs (AMD EPYC).", "r²SCAN+U+rVV10 single point, 74 runs (spin-polarised): from 8 s (60 atoms, 2 k-points) to 50 s (100 atoms, 4 k-points) on 16 vCPUs (AMD EPYC), summing to 26 min.", "PBEsol+U single point (20 atoms, 16 k-points, spin-polarised): 16 s on 4 vCPUs (AMD EPYC).", "PBEsol+U single point (20 atoms, 72 k-points, spin-polarised): 17 s on 16 vCPUs (AMD EPYC).", "PBEsol+U relaxation (20 atoms, 16 k-points, spin-polarised, 5 steps): 9 s on 16 vCPUs (AMD EPYC).", "PBEsol+U single point with band energies, 4 runs (20 atoms, 72 k-points, spin-polarised): from 13 s (bands at 10 k-points) to 25 s (bands at 35 k-points) on 16 vCPUs (AMD EPYC), summing to 79 s.", "PBEsol+U DFPT permittivity and Born charges with their ground state (20 atoms, 16 k-points, further k-points of its own for the field's response, spin-polarised): 50 s on 16 vCPUs (AMD EPYC).", "phono3py and FourPhonon, phonon Boltzmann transport with three-phonon scattering and randomly sampled four-phonon processes, after a fit of force constants to given forces (20 atoms, 315 three-phonon q-points): 3.8 min on 16 vCPUs (AMD EPYC).", "Together these used 8.5 vCPU-hours."]}}